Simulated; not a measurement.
{"formula": "BaSn2O3", "space_group": "Pca2_1", "property": "electric field gradients and quadrupole couplings", "method": {"name": "r²SCAN+rVV10", "program": "dft", "known_error": "In our tests on 74 crystals, 83 quadrupole couplings of various elements lay typically 10% from the measured ones, and within 25% four times in five, though small ones can be far off."}, "notes": ["The gradients are for atoms at rest. Vzz is the tensor's principal value of largest size. A coupling is the size of eQVzz/h, for the isotope's tabulated quadrupole moment Q (Stone, IAEA, INDC(NDS)-0833, 2021). A site's number counts its element's sites in the structure's order.", "Spin–orbit coupling is left out, which can move the gradients at and beside Sn. In our tests it moved some heavy elements' by next to nothing, and Bi's in Bi₂Se₃ by over half.", "The remaining notes are on the crystal's structure and ground state.", "The gap in r²SCAN+rVV10 is typically 20 to 30% too narrow, by our tests."], "caution": "Some of these results are doubtful; see the notes after them.", "values": {"sites": {"Ba": {"Vzz_1e21_V_per_m2": -12.7, "asymmetry": 0.76, "isotope": "137Ba", "quadrupole_coupling_size_MHz": 72.5, "highest_NQR_line_MHz": 39.6}, "Sn1": {"Vzz_1e21_V_per_m2": -24.2, "asymmetry": 0.11}, "Sn2": {"Vzz_1e21_V_per_m2": -22.3, "asymmetry": 0.2}, "O1": {"Vzz_1e21_V_per_m2": 3.39, "asymmetry": 0.94, "Vzz_axis": "at 27° to its shortest bond (to Sn)", "isotope": "17O", "quadrupole_coupling_size_MHz": 2.1, "highest_NQR_line_MHz": 0.56}, "O2": {"Vzz_1e21_V_per_m2": -4.46, "asymmetry": 0.49, "Vzz_axis": "at 88° to its shortest bond (to Sn)", "isotope": "17O", "quadrupole_coupling_size_MHz": 2.76, "highest_NQR_line_MHz": 0.794}, "O3": {"Vzz_1e21_V_per_m2": 6.36, "asymmetry": 0.61, "Vzz_axis": "at 24° to its shortest bond (to Sn)", "isotope": "17O", "quadrupole_coupling_size_MHz": 3.94, "highest_NQR_line_MHz": 1.11}}}, "structure": {"cell": {"a": 9.573, "b": 8.54, "c": 5.75}, "sites": [["Ba", "4a", 0.0877, 0.1198, 0], ["Sn", "4a", 0.1219, 0.408, 0.5227], ["Sn", "4a", 0.1912, 0.7352, 0.9356], ["O", "4a", -0.005, 0.8115, 1.0307], ["O", "4a", 0.2033, 0.8937, 0.6569], ["O", "4a", 0.2586, 0.309, 0.7599]], "relaxed_in": "r²SCAN+rVV10", "starting_structure": "a calculated one from the Open Quantum Materials Database"}, "ground_state": {"method": "r²SCAN+rVV10", "program": "dft", "energy_above_hull_meV_per_atom": 140, "magnetic_order": "none"}, "notes_on_the_results": {"notes": ["By Löwdin's projections, O1's p orbital along the axis of Vzz holds 1.59 electrons, and the two across it 1.70 each on average; O2's p orbital along the axis of Vzz holds 1.76 electrons, and the two across it 1.62 each on average; O3's p orbital along the axis of Vzz holds 1.55 electrons, and the two across it 1.74 each on average. These counts move charge from anions to cations, so they compare only between sites with like neighbours, and to about 0.03 electron. In our tests an imbalance of under 0.2 electron followed the gradient poorly.", "Where the asymmetry is near 1, Vzz's sign and axis say little.", "The remaining notes are on the crystal's structure and ground state.", "The crystal's relaxation moved far from the starting structure.", "Another structure of this formula, one from OQMD in space group C2/c, lies 28 meV per atom below the crystal."]}, "run_times": {"this_property": ["r²SCAN+rVV10 single point with electric field gradients (24 atoms, 90 k-points): 24 s on 16 vCPUs (Intel Xeon).", "r²SCAN+rVV10 single point (24 atoms, 90 k-points): 43 s on 16 vCPUs (Intel Xeon).", "Together these used 18 vCPU-minutes."]}}